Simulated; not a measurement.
{"formula": "Hf2Pt2Au", "space_group": "P4/mbm", "property": "optical response and colour of a metal", "method": {"name": "r²SCAN", "program": "dft", "known_error": "In our tests on 21 metals, its reflectance near 633 nm missed the measured one by 4 percentage points in the median, but by 19 to 28 in copper, TiN and AuAl₂, and in an earlier test by 38 in VN."}, "notes": ["The spectrum is that of independent particles, without local fields or spin–orbit coupling. The free electrons' damping isn't calculated, but taken as 0.1 eV. The transitions between bands are smeared by 0.1 eV, and their lifetimes, which would smooth peaks and dips, are left out.", "A reflectance is a flat surface's at normal incidence, and the colour is that of its mirror reflection in daylight. They and ε are means over polarisations. The film is free-standing and has that mean ε, and the sunlight is AM1.5G. The sphere is far smaller than the wavelength, and a value for a range is a mean over photon energy.", "r²SCAN puts the filled d bands of Au too high, so any transitions from them begin too low, in a true metal by some tenths of an eV.", "The lowest plasmon is taken as the first energy at which ε₁ rises through zero with an ε₂ under 2, or under 5 if that zero is sharp. The strongest peak of energy loss can lie far higher. Over 8 eV ε₁ often grazes zero, so the plasmon can be many eV wide, and another zero could have counted. Its energy hasn't been tested against measurement."], "values": {"unscreened_plasma_energy_of_free_electrons_eV": 4.46, "least_unscreened_plasma_energy_over_polarisations_eV": 3.72, "polarisation_of_plasmon_and_onset": "along c", "lowest_plasmon_eV": 13.59, "interband_onset_eV": null, "reflectance_percent": {"450 nm": 42, "550 nm": 46, "633 nm": 47, "650 nm": 49}, "permittivity_at_633_nm": {"ε1": 0.39, "ε2": 12}, "interband_ε2": {"0.5 eV": 66, "0.75 eV": 48, "1 eV": 34, "1.25 eV": 21, "1.5 eV": 18, "2 eV": 12, "3 eV": 13, "5 eV": 10}, "colour_CIELAB": {"L*": 73, "a*": 1, "b*": 3, "C*": 3}, "sunlight_absorbed_by_an_opaque_piece_percent": 43, "daylight_through_a_10_nm_film_percent": 34, "width_of_hyperbolic_range_eV": 0.0, "absorption_of_a_small_sphere_in_water_um2_per_um3": {"400 to 700 nm": 17, "700 to 1350 nm": 6.3}, "mean_interband_ε2_from_800_to_2500_nm": 34}, "structure": {"cell": {"a": 7.475, "c": 3.31}, "sites": [["Hf", "4g", 0.1681, 0.6681, 0], ["Pt", "4h", 0.3682, 0.8682, 0.5], ["Au", "2b", 0, 0, 0.5]], "relaxed_in": "r²SCAN", "starting_structure": "a calculated one from the Alexandria database"}, "ground_state": {"method": "r²SCAN", "program": "dft", "energy_above_hull_meV_per_atom": 100, "magnetic_order": "none"}, "notes_on_the_results": {"notes": ["The free electrons' plasma energy is 4.46 eV (3.7 across c and 5.7 along c). The plasmon is given for light polarised along c, where the crystal conducts best. That polarisation's ε₁ first rises through zero at 2.72 eV, but with an ε₂ of 9.2 that is too damped to count as a plasmon. The lowest zero that is sharp, or has little loss, is the plasmon at 13.59 eV.", "For light polarised along c, the ε₂ of the transitions between bands is already over 1 at 0.3 eV, the lowest energy that is looked at, so no onset is given. A clear window, in which it stays under 1 just above the plasmon, is looked for only where the plasmon lies under 5 eV.", "At 633 nm, by axis, ε is 3.9 + 12i across c and −6.6 + 11i along c. Depending on the polarisation, it reflects 41% across c and 59% along c, a contrast of 18 points.", "The absorption of a small sphere of it in water has no strong, clear peak between 0.5 and 5 eV, but rises to 42 μm² per μm³ by 5 eV. The sphere's plasmon needs ε₁ near −3.5 and a small ε₂.", "From 1.63 eV to 2.72 eV, ε₁ is negative for one polarisation and positive for another, and that is the widest of several such stretches. But to count as hyperbolic it has to be larger in size than ε₂ in both, and no such range is 0.05 eV wide. Within that stretch it comes nearest at 2.08 eV, where ε is 5.5 + 13i across c and −4.9 + 11i along c."]}, "run_times": {"this_property": ["r²SCAN single point with independent-particle optics (10 atoms, 288 k-points, 144-point k-mesh for the optics, 206 bands, k·p interpolation between the k-points): 93 s on 4 vCPUs (Intel Xeon)."]}}